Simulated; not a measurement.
{"material": "Ag(001) on La₂SiO₅(−101) (X1 oxyorthosilicate structure)", "family": "metal films on oxides and halides", "design": {"metal": "Ag(001)", "substrate": "La2SiO5(-101)"}, "interface": "Ag(001) on La₂SiO₅(−101) (X1 oxyorthosilicate structure)", "metal_structure": "fcc", "model": "A clean film on a clean face, at 0 K. It is strained to a common cell with at least six of its atoms to a layer, and never to a smaller one or a multiple of that, even where the two lattices match, so it usually meets the face at many different sites. The work of adhesion is the work to part them, or twice the metal's surface energy if that is less. The contact angle follows from it by the Young–Dupré equation.", "method": "r²SCAN+rVV10 with PAW at 450 eV, in the DFT code. The learned potential PET-MAD searched for the face's reconstruction and the film's placing, and DFT relaxed the lowest that it found, with the ceramic's lower half held and the film's outer layers rigid. There is no dipole correction. Each material's crystal and surface energy, and an insulator's band edges, were calculated once beforehand, and aren't among this design's timed runs.", "check_against_measurements": {"summary": "The work of adhesion was compared with published wetting, mostly read at second hand (Harding 1970, Ogino 1973, Li 1992, Gladkikh 2015, and others). Nearly all is of liquid drops, whose works were divided by 0.78, the median ratio of the liquids' measured tensions to the calculated surface energies. On 46 pairs, changes were 0.73 J/m² off, against 0.84 for predicting none, but changes of substrate alone were no better than predicting none, and Fe, Co and Ni on silica came out about 1 J/m² too low. So the least change is supported only for a change of metal. A single contact angle, fitted to all pairs, does better, at 0.60. Pairs that reacted in the laboratory were left out, though some are allowed here, such as Ti on MgO. The angle was not scored, and the height and the barrier are unchecked. Three pairs that were found later, on Y₂O₃ and BaTiO₃, were missed by 0.4 to 0.6 J/m², and leave those figures nearly as they are. Only 16 of the listed crystals were compared, so the rest are unchecked, as are films of Sb, Bi and compounds.", "properties": {"work of adhesion": {"bar": "missed, with an error in a change of 0.73 J/m² where at most 0.45 was allowed, and 73% of signs right where 80% were needed", "least_change_taken_as_resolved": "0.8 J/m²"}}, "failed": {"a work of adhesion's change between two substrates": "an error in a change of 0.68 J/m², against a bar of 0.45 and 0.60 for predicting no change"}}, "known_limit": "The work to part is the strained film's, while the metal's surface energy is the unstrained one. The contact angle, the cap on the work of adhesion and any interface energy therefore mix the two, and may be biased where the strain changes the film's area by over 5%, as it does in this cell. The size of that bias wasn't calculated.", "work_of_adhesion_J_per_m2": 0.75, "work_to_part_J_per_m2": 0.75, "work_to_part_before_sides_relax_J_per_m2": 0.81, "work_to_part_by_PET_MAD_J_per_m2": 0.46, "given_back_as_sides_relax_J_per_m2": {"film": 0.03, "ceramic": 0.04}, "contact_angle_degrees": 115, "metal_surface_energy_J_per_m2": 1.29, "ceramic_surface_energy_mean_of_both_faces_J_per_m2": 0.92, "first_layer_above_highest_ceramic_atom_angstrom": 2.04, "first_layer_to_nearest_ceramic_atom": {"Ag–O": {"least_angstrom": 2.29, "mean_angstrom": 2.82, "film_atoms": 16, "film_atoms_near_the_least": 8, "near_means_within_angstrom": 0.35}, "Ag–La": {"least_angstrom": 3.15, "mean_angstrom": 3.6, "film_atoms": 16, "film_atoms_near_the_least": 5, "near_means_within_angstrom": 0.35}, "Ag–Si": {"least_angstrom": 3.32, "mean_angstrom": 3.93, "film_atoms": 16, "film_atoms_near_the_least": 6, "near_means_within_angstrom": 0.35}}, "in_the_top_angstrom_of_a_cell_of_the_bare_face": "5 O and 2 La", "area_angstrom2": 144.9, "film_principal_strains": [0.0624, 0.0261], "angle_as_laid_between_film_shortest_in_plane_bond_and_face_shortest_repeat_degrees": 38.0, "k_mesh": [2, 2, 1], "electron_barrier_with_HSE06_edges_eV": 2.61, "ceramic_HSE06_gap_on_its_mesh_eV": 6.28, "barrier_range_over_the_middle_atoms_eV": 0.36, "barrier_definition": "The bulk's HSE06 conduction edge, lined up on the electrostatic potential at the slab's middle atoms, less the slab's r²SCAN+rVV10 Fermi level. The range is the span of those atoms' line-ups. That span is between single sites of a thin, relaxed slab, and isn't the mean's error. In 173 test designs the innermost atoms alone moved the mean by at most about 0.25 eV.", "bulk_HSE06_and_r2SCAN_edges_seconds_on_16_CPUs": 377, "crystals": ["La₂SiO₅ is indexed in P21/c, with a = 9.288 Å, b = 7.463 Å, c = 7.031 Å, β = 108.5°, as DFT relaxed it. It started from the Materials Project's entry mp-5152, which PET-MAD relaxed first."], "structure_relaxed_by_PET_MAD": {"cell_angstrom": [[-9.705, 7.463, 0.0], [-9.705, -7.463, 0.0], [0.0, 0.0, 30.745]], "elements": ["O", "O", "O", "O", "O", "O", "O", "O", "O", "O", "La", "La", "La", "La", "Si", "Si", "Si", "Si", "La", "La", "La", "La", "O", "O", "O", "O", "O", "O", "O", "O", "O", "O", "O", "O", "O", "O", "O", "O", "O", "O", "O", "O", "La", "La", "La", "La", "Si", "Si", "Si", "Si", "La", "La", "La", "La", "O", "O", "O", "O", "O", "O", "O", "O", "O", "O", "O", "O", "O", "O", "O", "O", "O", "O", "O", "O", "La", "La", "La", "La", "Si", "Si", "Si", "Si", "La", "La", "La", "La", "O", "O", "O", "O", "O", "O", "O", "O", "O", "O", "O", "O", "O", "O", "O", "O", "O", "O", "O", "O", "La", "La", "La", "La", "Si", "Si", "Si", "Si", "La", "La", "La", "La", "O", "O", "O", "O", "O", "O", "O", "O", "O", "O", "Ag", "Ag", "Ag", "Ag", "Ag", "Ag", "Ag", "Ag", "Ag", "Ag", "Ag", "Ag", "Ag", "Ag", "Ag", "Ag", "Ag", "Ag", "Ag", "Ag", "Ag", "Ag", "Ag", "Ag", "Ag", "Ag", "Ag", "Ag", "Ag", "Ag", "Ag", "Ag", "Ag", "Ag", "Ag", "Ag", "Ag", "Ag", "Ag", "Ag", "Ag", "Ag", "Ag", "Ag", "Ag", "Ag", "Ag", "Ag", "Ag", "Ag", "Ag", "Ag", "Ag", "Ag", "Ag", "Ag", "Ag", "Ag", "Ag", "Ag", "Ag", "Ag", "Ag", "Ag"], "positions_angstrom": [[-1.15, 0.616, 5.5], [-10.854, 0.616, 5.5], [-14.304, -3.569, 5.762], [-14.304, 3.894, 5.762], [-7.136, 2.738, 5.928], [-7.136, -4.725, 5.928], [-12.169, -1.864, 6.047], [-2.465, -1.864, 6.047], [-16.858, -0.92, 6.165], [-7.154, -0.92, 6.165], [-12.216, -4.778, 6.361], [-12.216, 2.685, 6.361], [-8.574, 0.905, 6.425], [-8.574, -6.558, 6.425], [-11.404, -0.537, 6.542], [-1.699, -0.537, 6.542], [-5.698, 3.066, 6.633], [-15.403, 3.066, 6.633], [-8.412, 4.7, 6.858], [-8.412, -2.763, 6.858], [-14.547, -1.312, 6.825], [-4.842, -1.312, 6.825], [-9.968, -4.585, 7.126], [-9.968, 2.878, 7.126], [-4.922, 1.775, 7.206], [-14.626, 1.775, 7.206], [-10.046, -0.945, 7.402], [-10.046, 6.518, 7.402], [-2.771, 0.322, 7.454], [-12.476, 0.322, 7.454], [-6.142, 4.211, 7.765], [-6.142, -3.252, 7.765], [-12.368, -4.26, 8.635], [-12.368, 3.203, 8.635], [-15.762, -0.319, 8.937], [-6.057, -0.319, 8.937], [-8.469, 0.986, 8.927], [-8.469, -6.477, 8.927], [-13.64, -1.86, 9.116], [-3.936, -1.86, 9.116], [-8.627, 4.664, 9.195], [-8.627, -2.799, 9.195], [-3.975, 1.092, 9.443], [-13.679, 1.092, 9.443], [-10.063, -4.665, 9.576], [-10.063, 2.798, 9.576], [-12.899, -3.145, 9.734], [-12.899, 4.318, 9.734], [-7.126, 0.577, 9.789], [-16.83, 0.577, 9.789], [-9.979, -0.926, 9.946], [-9.979, 6.537, 9.946], [-16.055, -2.574, 10.086], [-6.35, -2.574, 10.086], [-1.666, 0.945, 10.34], [-11.371, 0.945, 10.34], [-6.379, 1.868, 10.385], [-16.083, 1.868, 10.385], [-11.535, -2.76, 10.556], [-11.535, 4.703, 10.556], [-13.946, -4.008, 10.637], [-13.946, 3.455, 10.637], [-17.392, -0.508, 10.896], [-7.688, -0.508, 10.896], [-4.142, 0.512, 11.845], [-13.789, 0.519, 11.857], [-7.594, 4.074, 12.108], [-7.567, -3.495, 12.123], [-9.978, -4.726, 12.164], [-9.976, 2.798, 12.217], [-15.108, -1.847, 12.339], [-5.434, -1.867, 12.342], [-10.139, -0.963, 12.393], [-10.141, 6.538, 12.407], [-5.469, 2.604, 12.653], [-15.135, 2.584, 12.672], [-1.862, 0.946, 12.764], [-11.504, 0.936, 12.792], [-14.361, -0.569, 12.954], [-4.702, -0.573, 12.946], [-8.621, 3.218, 13.037], [-8.628, -4.359, 13.013], [-11.472, -2.799, 13.143], [-11.473, 4.682, 13.166], [-17.58, -1.02, 13.262], [-7.85, -1.155, 13.29], [-12.92, -4.661, 13.541], [-12.85, 2.789, 13.59], [-7.849, 1.96, 13.659], [-7.899, -5.646, 13.642], [-13.024, -0.966, 13.823], [-3.355, -0.981, 13.791], [-5.763, 0.286, 13.842], [-15.435, 0.32, 13.808], [-9.161, 4.329, 14.134], [-9.187, -3.251, 14.098], [-5.656, 3.314, 14.972], [-5.605, -4.333, 15.019], [-18.773, -0.209, 15.398], [-8.955, -0.25, 15.204], [-1.825, 0.975, 15.29], [-11.389, 0.956, 15.386], [-16.614, -1.7, 15.497], [-6.975, -1.995, 15.524], [-11.568, -2.865, 15.567], [-11.558, 4.692, 15.606], [-6.967, 1.324, 15.925], [-16.533, 1.118, 15.959], [-13.084, -4.649, 15.933], [-12.991, 2.767, 15.98], [-6.137, 4.464, 16.057], [-6.106, -3.202, 16.12], [-10.202, -6.804, 16.209], [-10.031, 0.483, 16.18], [-12.866, -0.931, 16.357], [-3.321, -0.87, 16.291], [-9.364, 4.949, 16.432], [-9.332, -2.875, 16.432], [-4.709, 0.996, 16.626], [-14.294, 0.894, 16.575], [-9.278, 1.73, 16.872], [-9.583, -5.415, 16.747], [-14.44, -2.649, 16.808], [-4.687, -2.756, 16.796], [-7.243, 3.633, 16.928], [-7.088, -4.093, 17.071], [-10.543, -0.741, 17.148], [-1.074, -0.466, 17.269], [-11.438, 3.231, 19.31], [-13.857, 5.043, 19.29], [-15.76, 2.698, 19.283], [-17.481, 0.298, 19.346], [-19.314, -1.958, 19.53], [-16.318, 6.909, 19.322], [-18.097, 4.643, 19.501], [-19.913, 2.336, 19.242], [-21.717, -0.058, 19.374], [-18.71, 8.804, 19.24], [-20.576, 6.407, 19.404], [-22.329, 4.065, 19.314], [-24.135, 1.686, 19.17], [-13.283, 0.937, 19.28], [-24.766, 6.022, 19.268], [-26.618, 3.696, 19.284], [-9.284, 3.352, 21.245], [-11.794, 5.288, 21.262], [-13.598, 2.962, 21.219], [-15.368, 0.633, 21.215], [-17.127, -1.748, 21.262], [-14.164, 7.158, 21.206], [-15.934, 4.815, 21.256], [-17.807, 2.458, 21.241], [-19.622, 0.22, 21.269], [-16.572, 9.044, 21.176], [-18.431, 6.777, 21.249], [-20.254, 4.337, 21.264], [-22.062, 2.013, 21.218], [-20.853, 8.565, 21.21], [-22.69, 6.228, 21.217], [-24.476, 3.848, 21.17], [-11.436, 3.189, 23.207], [-13.862, 5.055, 23.207], [-15.682, 2.723, 23.207], [-17.502, 0.39, 23.207], [-19.321, -1.942, 23.207], [-16.289, 6.921, 23.207], [-18.108, 4.588, 23.207], [-19.928, 2.256, 23.207], [-21.747, -0.076, 23.207], [-18.715, 8.786, 23.207], [-20.534, 6.454, 23.207], [-22.354, 4.122, 23.207], [-24.174, 1.79, 23.207], [-13.256, 0.857, 23.207], [-24.78, 5.988, 23.207], [-26.6, 3.656, 23.207], [-9.313, 3.422, 25.245], [-11.739, 5.288, 25.245], [-13.559, 2.956, 25.245], [-15.379, 0.624, 25.245], [-17.198, -1.708, 25.245], [-14.166, 7.154, 25.245], [-15.985, 4.822, 25.245], [-17.805, 2.49, 25.245], [-19.624, 0.157, 25.245], [-16.592, 9.02, 25.245], [-18.411, 6.687, 25.245], [-20.231, 4.355, 25.245], [-22.051, 2.023, 25.245], [-20.838, 8.553, 25.245], [-22.657, 6.221, 25.245], [-24.477, 3.889, 25.245]]}, "structure_relaxed_by_DFT": {"cell_angstrom": [[-9.705, 7.463, 0.0], [-9.705, -7.463, 0.0], [0.0, 0.0, 30.745]], "elements": ["O", "O", "O", "O", "O", "O", "O", "O", "O", "O", "La", "La", "La", "La", "Si", "Si", "Si", "Si", "La", "La", "La", "La", "O", "O", "O", "O", "O", "O", "O", "O", "O", "O", "O", "O", "O", "O", "O", "O", "O", "O", "O", "O", "La", "La", "La", "La", "Si", "Si", "Si", "Si", "La", "La", "La", "La", "O", "O", "O", "O", "O", "O", "O", "O", "O", "O", "O", "O", "O", "O", "O", "O", "O", "O", "O", "O", "La", "La", "La", "La", "Si", "Si", "Si", "Si", "La", "La", "La", "La", "O", "O", "O", "O", "O", "O", "O", "O", "O", "O", "O", "O", "O", "O", "O", "O", "O", "O", "O", "O", "La", "La", "La", "La", "Si", "Si", "Si", "Si", "La", "La", "La", "La", "O", "O", "O", "O", "O", "O", "O", "O", "O", "O", "Ag", "Ag", "Ag", "Ag", "Ag", "Ag", "Ag", "Ag", "Ag", "Ag", "Ag", "Ag", "Ag", "Ag", "Ag", "Ag", "Ag", "Ag", "Ag", "Ag", "Ag", "Ag", "Ag", "Ag", "Ag", "Ag", "Ag", "Ag", "Ag", "Ag", "Ag", "Ag", "Ag", "Ag", "Ag", "Ag", "Ag", "Ag", "Ag", "Ag", "Ag", "Ag", "Ag", "Ag", "Ag", "Ag", "Ag", "Ag", "Ag", "Ag", "Ag", "Ag", "Ag", "Ag", "Ag", "Ag", "Ag", "Ag", "Ag", "Ag", "Ag", "Ag", "Ag", "Ag"], "positions_angstrom": [[-1.15, 0.616, 5.5], [-10.854, 0.616, 5.5], [-14.304, -3.569, 5.762], [-14.304, 3.894, 5.762], [-7.136, 2.738, 5.928], [-7.136, -4.725, 5.928], [-12.169, -1.864, 6.047], [-2.465, -1.864, 6.047], [-16.858, -0.92, 6.165], [-7.154, -0.92, 6.165], [-12.216, -4.778, 6.361], [-12.216, 2.685, 6.361], [-8.574, 0.905, 6.425], [-8.574, -6.558, 6.425], [-11.404, -0.537, 6.542], [-1.699, -0.537, 6.542], [-5.698, 3.066, 6.633], [-15.403, 3.066, 6.633], [-8.412, 4.7, 6.858], [-8.412, -2.763, 6.858], [-14.547, -1.312, 6.825], [-4.842, -1.312, 6.825], [-9.968, -4.585, 7.126], [-9.968, 2.878, 7.126], [-4.922, 1.775, 7.206], [-14.626, 1.775, 7.206], [-10.046, -0.945, 7.402], [-10.046, 6.518, 7.402], [-2.771, 0.322, 7.454], [-12.476, 0.322, 7.454], [-6.142, 4.211, 7.765], [-6.142, -3.252, 7.765], [-12.368, -4.26, 8.635], [-12.368, 3.203, 8.635], [-15.762, -0.319, 8.937], [-6.057, -0.319, 8.937], [-8.469, 0.986, 8.927], [-8.469, -6.477, 8.927], [-13.64, -1.86, 9.116], [-3.936, -1.86, 9.116], [-8.627, 4.664, 9.195], [-8.627, -2.799, 9.195], [-3.975, 1.092, 9.443], [-13.679, 1.092, 9.443], [-10.063, -4.665, 9.576], [-10.063, 2.798, 9.576], [-12.899, -3.145, 9.734], [-12.899, 4.318, 9.734], [-7.126, 0.577, 9.789], [-16.83, 0.577, 9.789], [-9.979, -0.926, 9.946], [-9.979, 6.537, 9.946], [-16.055, -2.574, 10.086], [-6.35, -2.574, 10.086], [-1.666, 0.945, 10.34], [-11.371, 0.945, 10.34], [-6.379, 1.868, 10.385], [-16.083, 1.868, 10.385], [-11.535, -2.76, 10.556], [-11.535, 4.703, 10.556], [-13.946, -4.008, 10.637], [-13.946, 3.455, 10.637], [-17.392, -0.508, 10.896], [-7.688, -0.508, 10.896], [-4.141, 0.492, 11.842], [-13.78, 0.502, 11.85], [-7.574, 4.066, 12.098], [-7.549, -3.506, 12.119], [-9.963, -4.747, 12.151], [-9.958, 2.78, 12.204], [-15.128, -1.851, 12.352], [-5.445, -1.884, 12.358], [-10.132, -0.963, 12.384], [-10.134, 6.544, 12.402], [-5.465, 2.585, 12.65], [-15.13, 2.568, 12.665], [-1.863, 0.936, 12.757], [-11.5, 0.926, 12.788], [-14.35, -0.582, 12.953], [-4.694, -0.594, 12.949], [-8.601, 3.206, 13.025], [-8.61, -4.38, 13.002], [-11.447, -2.814, 13.133], [-11.443, 4.67, 13.156], [-17.554, -1.028, 13.259], [-7.832, -1.173, 13.288], [-12.909, -4.657, 13.534], [-12.834, 2.793, 13.579], [-7.818, 1.949, 13.644], [-7.87, -5.664, 13.627], [-13.009, -0.988, 13.816], [-3.34, -1.004, 13.789], [-5.743, 0.273, 13.86], [-15.407, 0.321, 13.819], [-9.14, 4.318, 14.125], [-9.172, -3.272, 14.089], [-5.646, 3.316, 14.972], [-5.59, -4.312, 15.009], [-18.741, -0.19, 15.416], [-8.941, -0.246, 15.185], [-1.805, 0.981, 15.267], [-11.377, 0.965, 15.373], [-16.597, -1.687, 15.507], [-6.981, -1.991, 15.55], [-11.557, -2.882, 15.567], [-11.538, 4.676, 15.613], [-6.955, 1.325, 15.921], [-16.514, 1.125, 15.954], [-13.08, -4.647, 15.911], [-12.99, 2.776, 15.955], [-6.124, 4.468, 16.059], [-6.096, -3.199, 16.128], [-10.191, -6.79, 16.207], [-10.015, 0.486, 16.162], [-12.853, -0.937, 16.339], [-3.302, -0.873, 16.276], [-9.334, 4.955, 16.424], [-9.311, -2.874, 16.417], [-4.692, 1.0, 16.669], [-14.269, 0.892, 16.602], [-9.249, 1.723, 16.861], [-9.589, -5.399, 16.766], [-14.429, -2.65, 16.822], [-4.678, -2.744, 16.811], [-7.242, 3.636, 16.922], [-7.066, -4.114, 17.074], [-10.534, -0.742, 17.124], [-1.08, -0.454, 17.257], [-11.442, 3.229, 19.301], [-13.866, 5.027, 19.274], [-15.77, 2.694, 19.256], [-17.488, 0.29, 19.341], [-19.312, -1.962, 19.514], [-16.33, 6.9, 19.312], [-18.092, 4.638, 19.487], [-19.918, 2.337, 19.209], [-21.701, -0.074, 19.344], [-18.705, 8.801, 19.202], [-20.58, 6.408, 19.364], [-22.342, 4.075, 19.295], [-24.121, 1.664, 19.122], [-13.303, 0.934, 19.232], [-24.772, 6.001, 19.25], [-26.601, 3.67, 19.257], [-9.283, 3.346, 21.199], [-11.795, 5.288, 21.219], [-13.592, 2.947, 21.167], [-15.37, 0.628, 21.172], [-17.132, -1.759, 21.213], [-14.159, 7.148, 21.154], [-15.94, 4.804, 21.221], [-17.814, 2.454, 21.197], [-19.628, 0.217, 21.231], [-16.567, 9.036, 21.124], [-18.437, 6.776, 21.201], [-20.255, 4.332, 21.209], [-22.07, 2.011, 21.156], [-20.866, 8.557, 21.158], [-22.696, 6.234, 21.158], [-24.471, 3.832, 21.136], [-11.438, 3.186, 23.11], [-13.864, 5.052, 23.11], [-15.684, 2.72, 23.11], [-17.503, 0.387, 23.11], [-19.323, -1.945, 23.11], [-16.29, 6.918, 23.11], [-18.11, 4.585, 23.11], [-19.929, 2.253, 23.11], [-21.749, -0.079, 23.11], [-18.716, 8.783, 23.11], [-20.536, 6.451, 23.11], [-22.356, 4.119, 23.11], [-24.175, 1.787, 23.11], [-13.257, 0.854, 23.11], [-24.782, 5.985, 23.11], [-26.601, 3.652, 23.11], [-9.315, 3.419, 25.147], [-11.741, 5.285, 25.147], [-13.561, 2.953, 25.147], [-15.38, 0.621, 25.147], [-17.2, -1.712, 25.147], [-14.167, 7.151, 25.147], [-15.987, 4.819, 25.147], [-17.806, 2.486, 25.147], [-19.626, 0.154, 25.147], [-16.593, 9.016, 25.147], [-18.413, 6.684, 25.147], [-20.232, 4.352, 25.147], [-22.052, 2.02, 25.147], [-20.839, 8.55, 25.147], [-22.659, 6.218, 25.147], [-24.478, 3.886, 25.147]]}, "run_times": ["search of a film's placings with PET-MAD (192 atoms): 214 s on 16 vCPUs (AMD EPYC).", "r²SCAN+rVV10 relaxation of a slab, 5 runs (64 to 192 atoms): 56 to 786 s each on 16 vCPUs (AMD EPYC, Intel Xeon).", "r²SCAN+rVV10 levels of a slab (192 atoms): 138 s on 16 vCPUs (AMD EPYC)."]}